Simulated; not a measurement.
{"formula": "Gd2Ni2O5", "space_group": "P4/mmm", "property": "surface energy and band edges", "of": {"face": "(1 0 3)", "termination": "half a plane of GdO, with NiO at 0.31 Å beneath it as cut"}, "method": {"name": "r²SCAN+U (U = 2.4 eV on Ni) on a slab", "program": "dft"}, "notes": ["The cut leaves half of one plane on each side, and a face that ends in a whole plane can have very different values.", "The cut breaks 26.7 Gd–O (2.44 to 2.77 Å) and 5.7 Ni–O (1.90 to 1.94 Å) bonds per nm², for the two new faces together.", "With a U, the d or f electrons at a face may have several states, and no other was sought.", "The remaining notes are on the crystal's structure and ground state.", "In our tests on oxides, the gap in r²SCAN with a U missed measured ones by 0.5 eV on average, and was about as often too wide as too narrow.", "r²SCAN+U can choose the wrong magnetic order, or give one to a crystal that really has none."], "caution": "Some of these results are doubtful; see the notes after them.", "values": {"surface_energy_J_per_m2": null, "ionisation_energy_eV": null, "electron_affinity_eV": null}, "structure": {"cell": {"a": 3.879, "c": 6.903}, "sites": [["Gd", "1a", 0, 0, 0], ["Gd", "1b", 0, 0, 0.5], ["Ni", "2h", 0.5, 0.5, 0.2757], ["O", "1c", 0.5, 0.5, 0], ["O", "4i", 0, 0.5, 0.2858]], "relaxed_in": "r²SCAN+U (U = 2.4 eV on Ni)", "starting_structure": "a calculated one from the Open Quantum Materials Database", "slab": {"atoms": 108, "thickness_A": 11.9, "surface_cell": {"a": 7.76, "b": 14.08, "gamma": 74.0}}}, "ground_state": {"method": "r²SCAN+U", "program": "dft", "energy_above_hull_meV_per_atom": 276, "magnetic_order": "antiferromagnetic"}, "notes_on_the_results": {"notes": ["More than 3.5 Å below the face, neighbouring atoms move 0.5 Å against each other as the slab relaxes, so it may no longer be a piece of this crystal. So its figures are unreliable, and none is given as a value.", "The slab is bare and stoichiometric. A learned potential (PET-OMat, with Tb for Gd) chose its cut and starting positions, from which r²SCAN+U relaxed it, with its middle held."], "on_the_method": {"known_error": "None applies, since it gives no value."}}, "run_times": {"this_property": ["The learned potential PET-OMat, first guess at the structure, which DFT may not use (18 atoms): 8 s on 4 vCPUs (AMD EPYC).", "The learned potential PET-OMat, screening and relaxations of candidate slabs, 5 runs: from 9 s (at most 96 atoms) to 5.4 min (at most 176 atoms, 5 faces) on 16 vCPUs, summing to 14 min.", "r²SCAN+U relaxation in a fixed cell (72 atoms, 6 k-points, spin-polarised, cell with vacuum, 7 steps): 4.0 min on 16 vCPUs (Intel Xeon 6975P-C).", "r²SCAN+U single point (72 atoms, 6 k-points, spin-polarised, cell with vacuum): 6 s on one H100 GPU.", "r²SCAN+U single point, 3 runs (18 atoms, spin-polarised): from 43 s (60 k-points) to 2.3 min (78 k-points) on 4 vCPUs (Intel Xeon), summing to 4.1 min.", "r²SCAN+U relaxation in a fixed cell, 3 runs (6 k-points, spin-polarised, cell with vacuum): from 3.9 min (108 atoms, 9 steps) to 12 min (108 atoms, 7 steps) on 16 vCPUs, summing to 23 min.", "r²SCAN+U single point, 2 runs (spin-polarised): 8 s (108 atoms, 6 k-points, cell with vacuum) and 14 s (18 atoms, 924 k-points) on one H100 GPU.", "r²SCAN+U single point, 3 runs (spin-polarised, cell with vacuum): from 1.9 min (90 atoms, 8 k-points) to 21 min (162 atoms, 9 k-points) on 16 vCPUs, summing to 26 min.", "r²SCAN+U single point (18 atoms, 117 k-points, spin-polarised): 3.8 min on 4 vCPUs (Intel Xeon Platinum 8488C).", "r²SCAN+U single point (162 atoms, 28 k-points, spin-polarised, cell with vacuum): 33 min on 32 vCPUs (AMD EPYC).", "r²SCAN+U single point with band energies (108 atoms, 6 k-points, bands at 14 k-points, spin-polarised, cell with vacuum): 6.6 min on 16 vCPUs (Intel Xeon).", "r²SCAN+U single point with band energies (18 atoms, 32 k-points, bands at 1 k-point, spin-polarised): 19 s on 4 vCPUs (AMD EPYC).", "HSE06 single point with band energies (18 atoms, 32 k-points, bands at 1 k-point, spin-polarised): 77 s on 16 vCPUs (Intel Xeon).", "Together these used 38 vCPU-hours and 28 s of an H100.", "These runs were for 4 cuts of its faces together."]}}